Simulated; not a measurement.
{"series": "added H (3/4 for each (1×1) cell), on bare (100) faces of the class: group IV", "what_changes": "the material, and with it the slab's cell and thickness", "about": "These values are gathered from the members' own records, and the series may have further members that aren't given here. A pair of members is compared in the methods that have both. The methods disagree on it if two put it in opposite orders, each by more than any stated margin, and it's otherwise too close to tell if one is within that margin. Signs are counted likewise. A percentage is null where the mean size is within the margin. Agreement between methods doesn't show that they're right.", "quantities": [{"quantity": "the mean energy of 1/2 H₂(g) → H(surface), in eV", "methods_and_checks": ["r²SCAN+rVV10, on the lowest structures that a search on learned potentials and DFT's relaxations found. A mean or a change counts from the starting surface. RPBE, rev-vdW-DF2 and HSE06 are single points on the r²SCAN+rVV10 structures and lattice, and of those only rev-vdW-DF2 has dispersion. The cell keeps the untreated lattice, so a modified layer can be strained. Energies have no zero-point, thermal or spin–orbit terms, and none is a barrier. Against measurements, r²SCAN+rVV10 overbound atoms on metals by a mean 12% of their bonds (28% for halogens), where RPBE erred by 5%, and its shifts of levels were off by 38%. Both missed our marks. No binding energy was checked on a semiconductor."], "members": [{"member": "bare Ge(100), with buckled dimers (p(2×2)), at 4.7 per nm²", "note": "The added atoms lie on the surface, and break none of its back bonds.", "r²SCAN+rVV10": -0.65, "RPBE": -0.37, "rev-vdW-DF2": -0.44, "HSE06": -0.63}, {"member": "bare Si(100), with buckled dimers (p(2×2)), at 5.1 per nm²", "note": "The added atoms lie on the surface, and break none of its back bonds.", "r²SCAN+rVV10": -1.07, "RPBE": -0.87, "rev-vdW-DF2": -0.93, "HSE06": -1.08}, {"member": "bare Si₀.₅Ge₀.₅(100), with buckled dimers (p(2×2)), at 4.9 per nm²", "note": "The added atoms lie on the surface, and break none of its back bonds.", "r²SCAN+rVV10": -0.84, "RPBE": -0.59, "rev-vdW-DF2": -0.65, "HSE06": -0.83}, {"member": "bare diamond(100), with symmetric dimers (2×1), at 11.9 per nm²", "note": "The added atoms lie on the surface, and break none of its back bonds.", "r²SCAN+rVV10": -2.03, "RPBE": -1.81, "rev-vdW-DF2": -1.9, "HSE06": -2.07}], "agreement": {"margin": 0.03, "all methods": {"on_each_member's_sign": {"agree": 4, "disagree": 0}, "on_each_pair's_order": {"agree": 6, "disagree": 0}}, "RPBE against r²SCAN+rVV10": {"on_each_member's_sign": {"agree": 4, "disagree": 0}, "on_each_pair's_order": {"agree": 6, "disagree": 0}, "mean_difference": 0.237, "mean_absolute_difference_as_percent_of_the_mean_size": 20.7, "mean_absolute_difference_in_changes_between_members_as_percent_of_their_mean_size": 6.2}, "rev-vdW-DF2 against r²SCAN+rVV10": {"on_each_member's_sign": {"agree": 4, "disagree": 0}, "on_each_pair's_order": {"agree": 6, "disagree": 0}, "mean_difference": 0.167, "mean_absolute_difference_as_percent_of_the_mean_size": 14.6, "mean_absolute_difference_in_changes_between_members_as_percent_of_their_mean_size": 6.6}, "HSE06 against r²SCAN+rVV10": {"on_each_member's_sign": {"agree": 4, "disagree": 0}, "on_each_pair's_order": {"agree": 6, "disagree": 0}, "mean_difference": -0.005, "mean_absolute_difference_as_percent_of_the_mean_size": 1.7, "mean_absolute_difference_in_changes_between_members_as_percent_of_their_mean_size": 4.6}}}, {"quantity": "the rise of the vacuum level over the slab's inside, in eV", "methods_and_checks": ["r²SCAN+rVV10, on the lowest structures that a search on learned potentials and DFT's relaxations found. A mean or a change counts from the starting surface. RPBE, rev-vdW-DF2 and HSE06 are single points on the r²SCAN+rVV10 structures and lattice, and of those only rev-vdW-DF2 has dispersion. The cell keeps the untreated lattice, so a modified layer can be strained. Energies have no zero-point, thermal or spin–orbit terms, and none is a barrier. Against measurements, r²SCAN+rVV10 overbound atoms on metals by a mean 12% of their bonds (28% for halogens), where RPBE erred by 5%, and its shifts of levels were off by 38%. Both missed our marks. No binding energy was checked on a semiconductor."], "members": [{"member": "bare Ge(100), with buckled dimers (p(2×2)), at 4.7 per nm²", "r²SCAN+rVV10": -0.14, "RPBE": -0.04, "rev-vdW-DF2": -0.03, "HSE06": -0.09}, {"member": "bare Si(100), with buckled dimers (p(2×2)), at 5.1 per nm²", "r²SCAN+rVV10": -0.31, "RPBE": -0.24, "rev-vdW-DF2": -0.24, "HSE06": -0.3}, {"member": "bare Si₀.₅Ge₀.₅(100), with buckled dimers (p(2×2)), at 4.9 per nm²", "r²SCAN+rVV10": -0.23, "RPBE": -0.13, "rev-vdW-DF2": -0.13, "HSE06": -0.19}, {"member": "bare diamond(100), with symmetric dimers (2×1), at 11.9 per nm²", "r²SCAN+rVV10": -2.03, "RPBE": -2.04, "rev-vdW-DF2": -2.07, "HSE06": -2.1}], "agreement": {"margin": 0.03, "all methods": {"on_each_member's_sign": {"agree": 3, "disagree": 0, "too_close_to_tell": 1}, "on_each_pair's_order": {"agree": 6, "disagree": 0}}, "RPBE against r²SCAN+rVV10": {"on_each_member's_sign": {"agree": 4, "disagree": 0}, "on_each_pair's_order": {"agree": 6, "disagree": 0}, "mean_difference": 0.065, "mean_absolute_difference_as_percent_of_the_mean_size": 10.3, "mean_absolute_difference_in_changes_between_members_as_percent_of_their_mean_size": 6.3}, "rev-vdW-DF2 against r²SCAN+rVV10": {"on_each_member's_sign": {"agree": 3, "disagree": 0, "too_close_to_tell": 1}, "on_each_pair's_order": {"agree": 6, "disagree": 0}, "mean_difference": 0.06, "mean_absolute_difference_as_percent_of_the_mean_size": 11.8, "mean_absolute_difference_in_changes_between_members_as_percent_of_their_mean_size": 8.3}, "HSE06 against r²SCAN+rVV10": {"on_each_member's_sign": {"agree": 4, "disagree": 0}, "on_each_pair's_order": {"agree": 6, "disagree": 0}, "mean_difference": 0.0075, "mean_absolute_difference_as_percent_of_the_mean_size": 6.3, "mean_absolute_difference_in_changes_between_members_as_percent_of_their_mean_size": 6.8}}}]}